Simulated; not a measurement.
{"formula": "SnO2", "space_group": "P4_2/mnm", "property": "point defect", "of": {"defect": "Li on Sn's site"}, "method": {"name": "HSE06 supercell at one k-point, with the atoms relaxed from where r²SCAN left them after a search in PBEsol, and corrected for its size, with r²SCAN's changes of energy in a larger supercell of 144 atoms", "program": "VASP 6.6.1, with our DFT code for the band gap and the permittivities, and pydefect 0.10.1 for the correction", "known_error": "This sort of defect wasn't checked systematically, but donors' levels deeper than 0.1 eV were 0.3 eV from measured ones on average, and anion vacancies' 0.5 eV; it binds localised holes less deeply than our study in r²SCAN, by up to 2 eV in the widest gaps; those tests had no larger supercell and no relaxation in the hybrid. This method failed a later check on impurities of many sorts, though it would have passed without the cases in Ge. It missed 11 of 52 measured levels, and we allowed at most a fifth. With each missed one put at a band edge, it was off by 17% of the gap on average, and a guess of mid-gap by 24%. That leaves out 54 more, which it hadn't settled or hadn't been run for. Of the 33 in hosts other than Ge it missed 2, and was off by 9%, against that guess's 24%."}, "notes": ["Charges from −1 to −3 were calculated, in a supercell of 72 atoms whose images lie 9.5 Å apart. There, at one mean-value k-point, away from Γ, VASP relaxed eleven defect structures with PBEsol, and then, with r²SCAN, the best at each charge that the defect held. A relaxation stops, often at its first step in the second functional, once it is predicted to gain under 4 meV more in the first or 8 meV in the second, and that gain is counted. One that runs out of steps may have up to 50 meV left. The size correction (after Kumagai and Oba) uses a static permittivity of 9.6 to 11.9 by axis.", "Each charge's spin was chosen at a k-point that splits degenerate levels, and in PBEsol unless another came close there, so a higher one may be the true one. Only the nearest neighbours are listed, so longer bonds may be left out.", "The remaining notes are on the crystal's structure and ground state.", "The gap of an oxide of Zn, Cd, In or tetravalent Sn in r²SCAN is often half the real one."], "caution": "Some of these results are doubtful; see the notes after them.", "values": {"host_band_gap_eV": 2.84, "stable_charges": [0, -1, -2, -3], "further_charges_may_be_stable": true, "transition_levels": [{"charges": "0/-1", "above_valence_band_eV": null, "below_conduction_band_eV": null}, {"charges": "-1/-2", "above_valence_band_eV": 1.62, "below_conduction_band_eV": 1.22}, {"charges": "-2/-3", "above_valence_band_eV": 1.78, "below_conduction_band_eV": 1.06}], "capture_of_a_carrier": {"charge_before": -2, "captures": "hole", "zero_phonon_line_eV": 1.62, "relaxation_energy_eV": 0.85, "mean_phonon_energy_meV": 39, "huang_rhys_factor": 21.8, "classical_barrier_to_nonradiative_capture_eV": 0.17, "emission_peak_if_radiative_eV": 0.77, "emission_width_at_300_K_eV": 0.54}}, "structure": {"cell": {"a": 4.76, "c": 3.201}, "sites": [["Sn", "2a", 0, 0, 0], ["O", "4f", 0.3059, 0.3059, 0]], "relaxed_in": "r²SCAN", "starting_structure": "a measured one from the Crystallography Open Database"}, "ground_state": {"method": "r²SCAN", "program": "our DFT code", "energy_above_hull_meV_per_atom": 0, "magnetic_order": "none"}, "notes_on_the_results": {"notes": ["VASP then relaxed the perfect cell and four of the defect's structures in HSE06, on the same lattice. The perfect cell's atoms hardly moved. The valence-band top is the perfect cell's highest level, moved by r²SCAN's step from its k-point to the true top, and the gap of 2.8 eV is HSE06's by our DFT code. These values leave out spin–orbit coupling, which hardly changes the ground state's gap.", "With r²SCAN, VASP also relaxed the states that are stable or nearly so in a larger supercell, of 144 atoms whose images lie 13.5 Å apart, and corrected them likewise. That changed their energies by −0.02 eV at −1, +0.10 eV at −2 and +0.15 eV at −3. HSE06 wasn't run in that cell, and its energies at those charges are given the same changes.", "As the Fermi level rises through the gap, the defect's charge goes from 0 to −1, then −2, then −3. (0/−1) isn't settled: at a charge of 0, a further hole may well be held like the one before it, but this method can't show by how much. (−1/−2) lies 1.62 eV above the valence-band top and 1.22 eV below the conduction-band bottom. (−2/−3) lies 1.78 eV above the valence-band top and 1.06 eV below the conduction-band bottom. It isn't known whether the defect can turn positive.", "Counting from the valence-band top, the study from r²SCAN's energies, in the same gap, has (0/−1) not settled; (−1/−2) unsettled at 1.51 eV; (−2/−3) at 2.12 eV. That study's energy at a charge of −2 isn't plain r²SCAN's, whose self-interaction tends to spread a carrier. The trapped hole's energy is taken from its orbital, as calculated in the same structure without that carrier.", "At a charge of −3, it has 6 O at 2.08 to 2.16 Å, where Sn had 6 O at 2.06 Å. At a charge of −2, with one unpaired electron and 85% of the atoms' spin on one O, it has 6 O at 2.02 to 2.26 Å, where Sn had 6 O at 2.06 Å. At a charge of −1, with two unpaired electrons and 85% of the atoms' spin on two O, it has 6 O at 2.08 to 2.13 Å, where Sn had 6 O at 2.06 Å.", "The defect's own relaxation in HSE06 gained 0.61 eV at −1, 0.04 eV at −2 and 0.02 eV at −3. With self-interaction taken out, the study in r²SCAN traps a hole 2.12 eV from the valence-band top, at a charge of −2. Methods can differ by half an eV or more on such a carrier, even on one structure.", "At a charge of −2 the defect can capture a hole from the valence-band top, which frees 1.62 eV. The atoms then move, by 5.0 amu^½ Å in mass-weighted distance, and give 0.85 eV to phonons, so the emission peaks at 0.77 eV. Of that relaxation, 0.26 eV is the correction for the cell's size, mostly for the ions' polarisation beyond it. The motion and its forces are only those within the cell. By the forces that set off that motion, the phonons' mean energy is 39 meV, and so the Huang–Rhys factor is 22. That makes the band 0.43 eV wide at half its height in the cold, and 0.54 eV at 300 K. The two states' parabolas cross 0.17 eV up, which is the classical barrier to capture without light. Any error in HSE06's gap passes into these energies. Stiff modes rule the phonons' mean energy, so the Huang–Rhys factor is a lower bound. In our one test, HSE06 put the emission of C in GaN 0.6 eV too low.", "The charge −2 is stable by only 0.08 eV, which is within this method's error, so it may not be stable at all. HSE06 often makes so wide a gap too narrow, by a few tenths of an eV or, in the widest, by over 2 eV, so levels may lie further from one edge or both than is given, and one just inside the true gap may be missed.", "The functionals r²SCAN, HSE06 and DD-RSH-CAM agree that this defect can turn negative (an acceptor level), and that it is stable at a charge of 0, −1, −2 and −3. A level counts here however deep it is, and needn't dope the crystal. Further charges may be stable in each. Of the levels that can be compared, (−2/−3) differs most: r²SCAN, HSE06 and DD-RSH-CAM put it 75%, 63% and 77% of the way up their gaps, and differ by 14% of the gap. Levels that aren't settled in r²SCAN, HSE06 or DD-RSH-CAM are left out of this comparison, and the functionals may differ more on those. These results aren't independent: each hybrid starts from r²SCAN's structures and spins and tries no other charge, and r²SCAN takes HSE06's band edges.", "Across a series of dopants on Sn's site in this crystal, r²SCAN, HSE06 and DD-RSH-CAM only partly agree on the trend of the levels that all three give as values. Among 12 dopants, 15 pairs of those levels have the same charges and lie at least 5% of the gap apart in some functional, and all three put 10 of these pairs in the same order. That leaves out any level that one of them doesn't settle, on which they may agree less. On whether a dopant can turn positive, negative, both or neither anywhere in the gap, they agree for 8 of the 12 whose stable charges all three give."]}, "run_times": {"this_property": ["Our DFT code, r²SCAN single point (6 atoms, 175 k-points): 2 s on 4 vCPUs (AMD EPYC).", "Our DFT code, HSE06 single point (6 atoms, 175 k-points): 9 s on 16 vCPUs (AMD EPYC).", "Our DFT code, r²SCAN single point with band energies (6 atoms, 250 k-points, bands at 4 k-points): 5 s on 4 vCPUs (AMD EPYC).", "Our DFT code, r²SCAN DFPT Γ-point phonons, permittivity and Born charges with their ground state (6 atoms, 192 k-points, further k-points of its own for the field's response): 4 s on one H100 GPU.", "pydefect, finite-size charge corrections, 33 runs: 2 to 5 s each on 4 vCPUs, summing to 90 s.", "Its runs, timed or not, include those on the perfect crystal, and the semilocal search for the defect's structures."]}}